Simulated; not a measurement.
{"formula": "Sr4Pd2In3", "space_group": "C2/m", "property": "Bader charges", "method": {"name": "r²SCAN, with Bader's analysis of the density", "program": "our DFT code", "known_error": "In our tests on over 100 crystals, our DFT code's and VASP's mean charges of an element differed by 0.01 e in the median, and by about 0.3 e at most, in perchlorates, where our DFT code's match a calculation with all the electrons."}, "notes": ["Sites are numbered by element in the order of the structure's list, and are given only where an element's atoms differ by 0.05 e or more.", "A Bader charge is not an oxidation state: in a salt it's usually smaller, and in an alloy it also counts how the atoms share the space.", "Our own script averages the atoms' charges, and gives any maximum of the density on a bond between two like atoms of a non-metal or metalloid to those atoms.", "Electrons between the atoms, as in an electride, count as an atom's unless the density has a maximum there."], "structure": {"cell": {"a": 17.103, "b": 4.326, "c": 8.018, "beta": 111.53}, "sites": [["Sr", "4i", 0.2265, 0, 0.1754], ["Sr", "4i", 0.4225, 0, 0.6296], ["Pd", "4i", 0.4067, 0, 0.0575], ["In", "2a", 0, 0, 0], ["In", "4i", 0.0977, 0, 0.7227]], "relaxed_in": "r²SCAN", "starting_structure": "a calculated one from the Alexandria database"}, "values": {"mean_charges_e": {"Sr": 1.21, "Pd": -1.27, "In": -0.77}, "charges_of_unlike_sites_e": {"In1": -0.35, "In2": -0.99}, "mean_basin_volumes_Å3": {"Sr": 24.9, "Pd": 29.8, "In": 39.0}}, "ground_state": {"method": "r²SCAN", "program": "our DFT code", "energy_above_hull_meV_per_atom": 79, "magnetic_order": "none"}, "run_times": {"this_property": ["Our DFT code, r²SCAN single point with Bader charges (9 atoms, 405 k-points): 17 s on 16 vCPUs (AMD EPYC)."]}}